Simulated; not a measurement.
{"title": "H₂O replacing F on (*Ge)₂(*GeF)GeF, on Ge(100)-(2×1), with one F on each dimer atom", "sort": "exchange of an end group", "process": "chemical etching, by neutral molecules or atoms in a vacuum, with no ions, light or solvent", "equation": "(*Ge)₂(*GeF)GeF + H₂O(g) → (*Ge)₂(*GeF)Ge(OH) + HF(g)", "notation": "A star marks an atom that is bound to the rest of the solid, a dot a dangling bond, and (g) one molecule or atom in the gas.", "surface": "Ge(100)-(2×1), with one F on each dimer atom. It was made from the H-ended face, with F in place of each H.", "molecules": ["H₂O, water"], "series": [{"series": "A molecule breaks one of a surface atom's bonds (the proton's relay: none; the surface: Ge(100)-(2×1), with one F on each dimer atom; the site: 1; the bond: to F; the atom's end groups: F; the atom's bonds to the solid: 3)", "what_changes": "the etchant", "here": "H₂O"}, {"series": "A molecule breaks one of a surface atom's bonds (the etchant: H₂O; the surface: Ge(100)-(2×1), with one F on each dimer atom; the site: 1; the bond: to F; the atom's end groups: F; the atom's bonds to the solid: 3)", "what_changes": "the proton's relay", "here": "none"}, {"series": "A molecule breaks one of a surface atom's bonds (the etchant: H₂O; the proton's relay: none; the atom's end groups: F; the atom's bonds to the solid: 3; the kind of bond: an end group's)", "what_changes": "the surface and its site", "here": "Ge(100)-(2×1), with one F on each dimer atom; site 1; (*Ge)₂(*GeF)GeF; bond to F"}, {"series": "A molecule breaks one of a surface atom's bonds (the etchant: H₂O; the proton's relay: none; the surface: Ge(100)-(2×1), with one X on each dimer atom; the site: 1; the bond: to X; the atom's end groups: X; the atom's bonds to the solid: 3)", "what_changes": "the halogen X", "here": "F"}], "method": {"slab": "The slab was cut from the bulk crystal, with 7 atomic layers and an H-capped back. The lowest 2 layers and their H are held. For this record DFT relaxed all but the 32 held atoms of the slab's 80 (Ge₅₆H₁₆F₈), in a periodic cell of 11.31 by 11.31 Å at 90° (1.28 nm²) that is 25 Å high. The cell's sides and the held atoms' places were set beforehand, with our DFT code, another plane-wave PAW code.", "dft": "Plane-wave PAW DFT in VASP 6.6.1, with a cutoff of 500 eV, a 2×2 mesh of k-points shifted from Γ by 0.5 and 0.5 of a step, Gaussian smearing of 0.01 eV and a dipole correction. Each gas is one molecule in a box, at the same cutoff. The PAW datasets are VASP's F_GW_new, Ge_GW, Ge_d, H_GW and O_GW_new, whose projectors are applied in real space on slabs. Of an element's two, the one with the d shell as valence is for its atoms in the bonds that the search named, those that leave, those bound to N, O or F before the step, and a gas's. Structures were converged on r²SCAN+rVV10's own forces, to 0.045 eV/Å unless a doubt says otherwise, by our optimiser, in which a learned potential only chooses the next point. Each energy is then a single point from a fresh start, with its total moment held at a whole number. Where a closed shell on a slab had orbitals that polarise easily, or a narrow gap, a start with opposed moments was tried too, and a triplet if that won, if the gap was narrow or, in r²SCAN+rVV10, if one atom had filled and empty levels close together. A molecule with a small gap was tried at other total moments. Other methods began from r²SCAN+rVV10's moments, and on a slab kept an open shell's total. The lowest state is given, and that search can miss a lower one. The values in HSE06-D3(BJ), rev-vdW-DF2 and RPBE are such single points on r²SCAN+rVV10's structures, and not those methods' own minima or saddles. RPBE has no dispersion term, so can put a state that dispersion binds, as it does a large adsorbed molecule, far too high. Short launches in RPBE start each run, seed its spins, and print the charges of r²SCAN+rVV10's orbitals, which they then hold still. Their energies and forces, of which VASP can warn, aren't used. HSE06's exact exchange is on VASP's coarser grid (PRECFOCK = Fast), which by an estimate puts about 1% of such cases off by 0.02 to 0.05 eV, or over 10% of a small value.", "search": "Paths were searched with the potential PET-MAD (PET-MAD-S 1.6, learned from r²SCAN without spin), with D3(BJ) added. From 1 choice of reacting atoms it relaxed 112 poses with the bonds half made, tried to climb from 16 of them to saddles, and drove the bonds from 10 other starts, and found 26 paths, repeats included. 2 of the lowest paths were then tried in DFT. The record gives one that runs downhill from the gas if there is one, and otherwise the lowest, preferring those without side reactions. Each saddle has a negative curvature in DFT, and was followed down on both sides. A lower path, or another reaction altogether, may exist. Any barrier between the gas and the path's start wasn't searched for in DFT. Beside those counts, a second search from 40 new starts, with another learned potential, offered DFT one further path. The lowest product was also sought by a second search, from new starts.", "clusters": "A value “on a cluster” is the slab's in HSE06-D3(BJ), plus the named method's less HSE06-D3(BJ)'s on H11FGe4O, which is cut from each structure around the reacting atoms, with H on its 9 cut bonds. A gas is its own cluster. Those runs are PySCF's, all-electron and scalar-relativistic (X2C), with density fitting and no counterpoise correction. The functionals are in x2c-TZVPPall with added diffuse functions, and the VV10 and rVV10 terms are evaluated on densities that were converged without them. CCSD(T) is on restricted Hartree–Fock orbitals in x2c-TZVPPall, with a frozen core, and without the empty natural orbitals that MP2 and HSE06 hardly fill. MP2 adds those orbitals and the step to x2c-QZVPPall with diffuse functions, without extrapolating. Whatever the cluster leaves out, such as most of a molecule's binding by dispersion, stays the hybrid's. As a test of the cut, the change from r²SCAN+rVV10 to HSE06-D3(BJ) in the barrier differs by 0.02 eV between cluster and slab, or 4% of that value. In six steps of deposition, ωB97M-V's values on a cluster lay a mean 0.07 eV (6%) from its values on the whole slab in our DFT code, mostly binding more, and 0.19 eV (25%) for one adsorption.", "zero_point_terms": "They are harmonic, from the vibrations of 8 atoms at and around the reacting bonds, with all the others held. DFT's are from central differences of 0.03 Å, which soften the turning of an X–H, so that a free H₂'s or HF's reads up to about 200i cm⁻¹. "}, "known_errors": ["Where 17 saddles from the same search were set against experiments, mostly for small molecules on silicon and metals, r²SCAN+rVV10's energy from the gas was off by 0.38 eV on average (70% of their mean size), and too low in 16. Against seven measured activation energies of eliminations from silanes, halodisilanes and germanes in the gas, r²SCAN+rVV10 with zero-point terms was off by 0.18 eV on average (8%), and missed our mark on the changes between like reactions (0.28 eV off, or about 100% of their mean size). On those molecules ωB97M-V (7%) and CCSD(T) (5%) met our marks. The highest step of one atom's removal didn't predict the measured activation energies of eight whole etches of Si and SiO₂, and missed our mark. Three of those, all by halogens or their atoms, had a stage for which no path to a stable product was found, and the other five were off by 0.8 eV on average (about 80%). These checks, and any counts of repeated searches, are from calculations in our DFT code, another code. The quickest 26 of 28 steps that were searched afresh in both codes had the same sort of outcome, though in one a search found only a part of the path. Their r²SCAN+rVV10 barriers and other energies differed by a mean 0.018 eV (under 2%), and by at most 0.05 eV but for two reaction energies (0.13 and 0.28 eV), whose searches probably found different products. The other 2 weren't compared.", "In a random 44 steps with a whole barrier, a harder search from another seed moved that by a mean 0.04 eV (3%), and lowered no highest saddle by over 0.05 eV, but in two it found only a barrier 0.3 or 0.5 eV (5 or 48%) higher. Of eight with a partial or stray path, it lowered one by 1.05 eV (75% of those barriers' mean). Of 11 with no barrier, it gave a saddle in one. ", "Energies are electronic ones, extrapolated to no smearing, with no zero-point, thermal or entropy terms and no spin–orbit coupling. They hold for this slab and coverage, and the slab's size wasn't varied for this case."], "reacting_bonds": {"mechanism_searched": "The reacting Ge atom gains OH, and the F atom from which it parts gains H.", "site_and_mechanism": "directly", "bonds_to_form": ["Ge49–O81", "F73–H82"], "bonds_to_break": ["O81–H82", "Ge49–F73"]}, "outcome": "One saddle was found on the path. The step's largest rise is from the path's start to the products apart.", "values": [{"quantity": "barrier", "definition": "The energy of the saddle less that of the path's start.", "eV": {"r²SCAN+rVV10": 0.68, "CCSD(T) on a cluster": 0.88, "HSE06-D3(BJ)": 0.74, "rev-vdW-DF2": 0.53, "RPBE": 0.71, "ωB97M-V on a cluster": 0.78}, "agreement": "The slab's 3 methods with dispersion span 0.21 eV, or 31% of r²SCAN+rVV10's value.", "zero_point_term_to_add_eV": {"r²SCAN+rVV10": -0.01}}, {"quantity": "saddle's energy from the gas", "definition": "The energy of the saddle less that of the reactants apart. It's negative where the saddle lies below the gas's level.", "eV": {"r²SCAN+rVV10": -0.08, "CCSD(T) on a cluster": 0.25, "HSE06-D3(BJ)": 0.11, "rev-vdW-DF2": -0.1, "RPBE": 0.53, "ωB97M-V on a cluster": 0.11}, "agreement": "The slab's 3 methods with dispersion disagree on the sign, and span 0.21 eV. RPBE, without dispersion, has the opposite sign to r²SCAN+rVV10. CCSD(T) on a cluster has the opposite sign to r²SCAN+rVV10. ωB97M-V on a cluster has the opposite sign to r²SCAN+rVV10.", "zero_point_term_to_add_eV": {"r²SCAN+rVV10": 0.07}}, {"quantity": "reverse barrier", "definition": "The energy of the saddle less that of the path's end.", "eV": {"r²SCAN+rVV10": 0.44, "CCSD(T) on a cluster": 0.64, "HSE06-D3(BJ)": 0.53, "rev-vdW-DF2": 0.33, "RPBE": 0.42, "ωB97M-V on a cluster": 0.51}, "agreement": "The slab's 3 methods with dispersion span 0.20 eV, or 45% of r²SCAN+rVV10's value.", "zero_point_term_to_add_eV": {"r²SCAN+rVV10": 0.01}}, {"quantity": "largest rise", "definition": "Each method's own largest rise from one state to a later one, between the reactants and the products, among the states that it calculated. In r²SCAN+rVV10 it's from the path's start to the products apart.", "eV": {"r²SCAN+rVV10": 0.9, "CCSD(T) on a cluster": 0.88, "HSE06-D3(BJ)": 0.74, "rev-vdW-DF2": 0.77, "RPBE": 0.71, "ωB97M-V on a cluster": 0.82}, "agreement": "The slab's 3 methods with dispersion span 0.16 eV, or 18% of r²SCAN+rVV10's value.", "zero_point_term_to_add_eV": {"r²SCAN+rVV10": -0.1}}, {"quantity": "adsorption energy", "definition": "The energy of the path's start less that of the reactants apart. It's negative where the gas binds, before it reacts. Only places near the reacting sites were searched.", "eV": {"r²SCAN+rVV10": -0.76, "CCSD(T) on a cluster": -0.63, "HSE06-D3(BJ)": -0.63, "rev-vdW-DF2": -0.63, "RPBE": -0.17, "ωB97M-V on a cluster": -0.67}, "agreement": "The slab's 3 methods with dispersion agree on the sign, and span 0.13 eV, or 17% of r²SCAN+rVV10's value. RPBE, without dispersion, has the same sign as r²SCAN+rVV10.", "zero_point_term_to_add_eV": {"r²SCAN+rVV10": 0.08}}, {"quantity": "reaction energy", "definition": "The energy of the products apart less that of the reactants apart. It's negative where the step releases energy. The surface after was relaxed from this path's end, and may not be in its lowest form.", "eV": {"r²SCAN+rVV10": 0.15, "CCSD(T) on a cluster": 0.09, "HSE06-D3(BJ)": 0.11, "rev-vdW-DF2": 0.13, "RPBE": 0.2, "ωB97M-V on a cluster": 0.15}, "agreement": "The slab's 3 methods with dispersion agree on the sign, and span 0.04 eV, or 27% of r²SCAN+rVV10's value. RPBE, without dispersion, has the same sign as r²SCAN+rVV10.", "zero_point_term_to_add_eV": {"r²SCAN+rVV10": -0.02}}, {"quantity": "reaction energy before anything leaves", "definition": "The energy of the path's end less that of the reactants apart.", "eV": {"r²SCAN+rVV10": -0.52, "CCSD(T) on a cluster": -0.39, "HSE06-D3(BJ)": -0.42, "rev-vdW-DF2": -0.44, "RPBE": 0.11, "ωB97M-V on a cluster": -0.4}, "agreement": "The slab's 3 methods with dispersion agree on the sign, and span 0.10 eV, or 19% of r²SCAN+rVV10's value. RPBE, without dispersion, has the opposite sign to r²SCAN+rVV10.", "zero_point_term_to_add_eV": {"r²SCAN+rVV10": 0.06}}, {"quantity": "desorption energy of what leaves", "definition": "The energy of the products apart less that of the path's end. It includes the surface's relaxation afterwards, and no barrier to it was searched for.", "eV": {"r²SCAN+rVV10": 0.66, "CCSD(T) on a cluster": 0.48, "HSE06-D3(BJ)": 0.53, "rev-vdW-DF2": 0.57, "RPBE": 0.09, "ωB97M-V on a cluster": 0.55}, "agreement": "The slab's 3 methods with dispersion agree on the sign, and span 0.13 eV, or 20% of r²SCAN+rVV10's value. RPBE, without dispersion, has the same sign as r²SCAN+rVV10.", "zero_point_term_to_add_eV": {"r²SCAN+rVV10": -0.09}}], "rate_constants": {"about": "log₁₀ of rates in s⁻¹ over one saddle at one site, by harmonic transition-state theory. Each takes its method's energies, and r²SCAN+rVV10's quantum vibrations of the atoms that the zero-point terms cover, with those under 50 cm⁻¹ raised to that. The spread is that of the methods with dispersion. It isn't the whole error, since tunnelling, other paths, anharmonic motion and the other atoms' entropy are left out. None is given where a barrier is too low for the theory, or from a molecule that the method binds by under 3kT. They haven't been checked against measurements, and aren't rates of growth or etching.", "tables": [{"of": "From the gas over the saddle. It's for a free site and an ideal gas at 1 Torr, and holds while adsorbed molecules mostly desorb again. None is given where they would mostly fill the site. The products lie above this saddle, so the whole step can be far slower.", "rates": [{"celsius": 25, "log10_per_second": {"r²SCAN+rVV10": null, "CCSD(T) on a cluster": -3.0, "HSE06-D3(BJ)": -0.8, "rev-vdW-DF2": 2.9, "RPBE": -7.9, "ωB97M-V on a cluster": null}}, {"celsius": 250, "log10_per_second": {"r²SCAN+rVV10": 2.2, "CCSD(T) on a cluster": -1.0, "HSE06-D3(BJ)": 0.3, "rev-vdW-DF2": 2.4, "RPBE": -3.7, "ωB97M-V on a cluster": 0.3}, "spread_in_decades": 3.4}, {"celsius": 600, "log10_per_second": {"r²SCAN+rVV10": 2.1, "CCSD(T) on a cluster": 0.2, "HSE06-D3(BJ)": 1.0, "rev-vdW-DF2": 2.3, "RPBE": -1.4, "ωB97M-V on a cluster": 1.0}, "spread_in_decades": 2.1}]}, {"of": "From the path's start over the saddle. The molecule can desorb instead, so this doesn't rank gases by how readily they react. The products lie above this saddle, so the whole step can be far slower.", "rates": [{"celsius": 25, "log10_per_second": {"r²SCAN+rVV10": 0.9, "CCSD(T) on a cluster": -2.5, "HSE06-D3(BJ)": -0.2, "rev-vdW-DF2": 3.4, "RPBE": 0.4, "ωB97M-V on a cluster": -0.9}, "spread_in_decades": 5.9}, {"celsius": 250, "log10_per_second": {"r²SCAN+rVV10": 5.6, "CCSD(T) on a cluster": 3.6, "HSE06-D3(BJ)": 5.0, "rev-vdW-DF2": 7.0, "RPBE": null, "ωB97M-V on a cluster": 4.6}, "spread_in_decades": 3.4}, {"celsius": 600, "log10_per_second": {"r²SCAN+rVV10": 8.0, "CCSD(T) on a cluster": 6.8, "HSE06-D3(BJ)": 7.6, "rev-vdW-DF2": 8.9, "RPBE": null, "ωB97M-V on a cluster": 7.4}, "spread_in_decades": 2.1}]}, {"of": "Backwards from the path's end over the saddle. The molecule can desorb instead, so this doesn't rank gases by how readily they react.", "rates": [{"celsius": 25, "log10_per_second": {"r²SCAN+rVV10": 4.7, "CCSD(T) on a cluster": 1.3, "HSE06-D3(BJ)": 3.2, "rev-vdW-DF2": 6.5, "RPBE": null, "ωB97M-V on a cluster": 3.4}, "spread_in_decades": 5.2}, {"celsius": 250, "log10_per_second": {"r²SCAN+rVV10": 8.0, "CCSD(T) on a cluster": 6.1, "HSE06-D3(BJ)": 7.1, "rev-vdW-DF2": 9.0, "RPBE": null, "ωB97M-V on a cluster": 7.3}, "spread_in_decades": 2.9}, {"celsius": 600, "log10_per_second": {"r²SCAN+rVV10": 9.7, "CCSD(T) on a cluster": 8.5, "HSE06-D3(BJ)": 9.2, "rev-vdW-DF2": 10.3, "RPBE": null, "ωB97M-V on a cluster": 9.3}, "spread_in_decades": 1.8}]}]}, "notes": ["A separate search over sites and conformers found no product of this equation alone that lies more than 0.05 eV below this path's."], "states": {"about": "All of these are r²SCAN+rVV10's, unless a key names another method. An atom's number is its place in the cell, and a bonded neighbour is any atom within about 1.3 times the sum of the covalent radii, which at a saddle can be a mere contact. Energies count from the surface before the step, with any arriving gas far away. An imaginary wavenumber is from DFT's curvature along a direction that the optimiser's model gave, so its size is roughly a lower limit. Stiff vibrations are the harmonic ones above 1300 cm⁻¹, of the atoms around the reacting bonds alone. A slab's gap and edges are those of the whole thin slab at its k-points, surface states and underside included, so they aren't the material's own. Those points omit Γ, so they can overstate even the slab's gap, and serve only to compare states. Where a molecule has no bound empty level, its LUMO is a state of its box. The dipole is the whole cell's, and is positive where its positive end is on top. Bader's charges are left out where their basins were doubtful, and on a slab with covalent bonds between like atoms, where their signs can mislead. Hirshfeld's are on another scale, and are usually several times smaller. ", "in_order": [{"state": "the surface before the step", "is": "a minimum", "lengths_Å": {"Ge49–F73": 1.74}, "bonded_neighbours_Å": {"Ge49": "F73 1.74, Ge42 2.44, Ge41 2.44, Ge52 2.52", "F73": "Ge49 1.74"}, "hirshfeld_charges_e": {"Ge49": 0.21, "F73": -0.22}, "gap_eV": {"r²SCAN+rVV10": 1.35, "HSE06-D3(BJ)": 1.74}, "band_edges_from_the_vacuum_eV": {"r²SCAN+rVV10": {"highest_filled": -7.3, "lowest_empty": -5.94}, "HSE06-D3(BJ)": {"highest_filled": -7.59, "lowest_empty": -5.85}}, "dipole_e_Å": -1.77}, {"state": "the arriving gas", "is": "a molecule of H₂O", "lengths_Å": {"O81–H82": 0.96}, "stiff_vibrations_per_cm": [1629, 3778, 3882], "bonded_neighbours_Å": {"O81": "H82 0.96, H83 0.96", "H82": "O81 0.96"}, "hirshfeld_charges_e": {"O81": -0.31, "H82": 0.15}, "homo_lumo_gap_eV": {"r²SCAN+rVV10": 7.19, "HSE06-D3(BJ)": 7.95}}, {"state": "the path's start", "is": "a minimum", "energy_eV": -0.76, "lengths_Å": {"Ge49–O81": 2.97, "F73–H82": 3.3, "O81–H82": 0.97, "Ge49–F73": 1.74}, "stiff_vibrations_per_cm": [1599, 3706, 3802], "bonded_neighbours_Å": {"Ge49": "F73 1.74, Ge42 2.45, Ge41 2.45, Ge52 2.52", "F73": "Ge49 1.74", "O81": "H82 0.97, H83 0.97", "H82": "O81 0.97"}, "hirshfeld_charges_e": {"Ge49": 0.22, "F73": -0.22, "O81": -0.24, "H82": 0.16}, "gap_eV": {"r²SCAN+rVV10": 1.34, "HSE06-D3(BJ)": 1.73}, "dipole_e_Å": -1.36}, {"state": "the saddle", "is": "a saddle", "energy_eV": -0.08, "lengths_Å": {"Ge49–O81": 1.98, "F73–H82": 1.49, "O81–H82": 1.03, "Ge49–F73": 2.26}, "angles_deg": {"H82–O81–Ge49": 88, "F73–Ge49–O81": 67, "O81–H82–F73": 136, "Ge49–F73–H82": 68}, "stiff_vibrations_per_cm": [1559, 2669, 3541], "bonded_neighbours_Å": {"Ge49": "O81 1.98, F73 2.26, Ge41 2.40, Ge42 2.43, Ge52 2.59", "F73": "Ge49 2.26", "O81": "H83 0.98, H82 1.03, Ge49 1.98", "H82": "O81 1.03"}, "hirshfeld_charges_e": {"Ge49": 0.22, "F73": -0.29, "O81": -0.15, "H82": 0.14}, "gap_eV": {"r²SCAN+rVV10": 1.32, "HSE06-D3(BJ)": 1.7}, "dipole_e_Å": -1.37}, {"state": "the path's end", "is": "a minimum", "energy_eV": -0.52, "lengths_Å": {"Ge49–O81": 1.83, "F73–H82": 0.98, "O81–H82": 1.51, "Ge49–F73": 2.92}, "stiff_vibrations_per_cm": [2804, 3747], "bonded_neighbours_Å": {"Ge49": "O81 1.83, Ge42 2.44, Ge41 2.44, Ge52 2.50", "F73": "H82 0.98", "O81": "H83 0.97, Ge49 1.83", "H82": "F73 0.98"}, "hirshfeld_charges_e": {"Ge49": 0.19, "F73": -0.18, "O81": -0.23, "H82": 0.13}, "gap_eV": {"r²SCAN+rVV10": 1.36, "HSE06-D3(BJ)": 1.75}, "dipole_e_Å": -1.4}, {"state": "the surface after the step", "is": "a minimum", "lengths_Å": {"Ge49–O81": 1.77}, "stiff_vibrations_per_cm": [3759], "bonded_neighbours_Å": {"Ge49": "O81 1.77, Ge42 2.44, Ge41 2.45, Ge52 2.53", "O81": "H83 0.97, Ge49 1.77"}, "hirshfeld_charges_e": {"Ge49": 0.2, "O81": -0.28}, "gap_eV": {"r²SCAN+rVV10": 1.36, "HSE06-D3(BJ)": 1.74}, "band_edges_from_the_vacuum_eV": {"r²SCAN+rVV10": {"highest_filled": -6.94, "lowest_empty": -5.58}, "HSE06-D3(BJ)": {"highest_filled": -7.22, "lowest_empty": -5.48}}, "dipole_e_Å": -1.51}, {"state": "the leaving gas", "is": "a molecule of HF", "lengths_Å": {"F73–H82": 0.92}, "stiff_vibrations_per_cm": [4050], "bonded_neighbours_Å": {"F73": "H82 0.92", "H82": "F73 0.92"}, "hirshfeld_charges_e": {"F73": -0.22, "H82": 0.22}, "homo_lumo_gap_eV": {"r²SCAN+rVV10": 9.72, "HSE06-D3(BJ)": 10.73}}]}, "structures": {"about": "Positions in Å of the reacting groups and the atoms that hold them, with the vacuum along +z. The minima and saddles are r²SCAN+rVV10's. The slab is periodic in its plane, so two bonded atoms may be printed a cell apart.", "the path's start": "Ge41 4.30 4.19 14.06; Ge42 7.12 7.01 14.03; Ge49 6.18 5.14 15.29; Ge52 7.97 3.37 15.26; F73 5.76 5.74 16.88; O81 5.68 2.82 17.09; H82 6.43 2.60 17.66; H83 4.93 3.00 17.67", "the saddle": "Ge41 4.27 4.14 13.82; Ge42 7.13 7.05 14.02; Ge49 5.95 5.25 15.13; Ge52 7.82 3.46 15.30; F73 4.38 6.85 15.39; O81 5.25 5.36 16.98; H82 4.63 6.12 16.66; H83 4.70 4.59 17.20", "the path's end": "Ge41 4.31 4.19 13.97; Ge42 7.12 7.00 14.03; Ge49 6.20 5.09 15.23; Ge52 7.98 3.33 15.25; F73 4.20 7.17 15.66; O81 5.69 5.69 16.88; H82 4.67 6.67 16.37; H83 5.39 4.99 17.48"}, "run_times": ["search for the step's paths with the learned potential PET-MAD and D3(BJ) (83 atoms): 1,549 s on 16 vCPUs (AMD EPYC).", "starts for a second search with the learned potential PET-MAD and D3(BJ) (83 atoms): 260 s on 8 vCPUs (AMD EPYC).", "searches for saddles and their ends with a learned potential, and not DFT (83 atoms): 40 s on one shared H100.", "single points on a second search's paths with the learned potential PET-MAD and D3(BJ) (83 atoms): 48 s on 4 vCPUs (AMD EPYC).", "search for the lowest product with the learned potential PET-MAD and D3(BJ) (83 atoms): 183 s on 16 vCPUs (AMD EPYC).", "first guesses at the step's saddles with the learned potential PET-MAD and D3(BJ) (83 atoms): 264 s on 16 vCPUs (AMD EPYC).", "relaxations with a learned potential, and not DFT (81 atoms): 24 s on one shared H100.", "checks of the proposed structures with the learned potential PET-MAD and D3(BJ) (83 atoms): 26 s on 8 vCPUs (AMD EPYC).", "single points of a molecule or a capped cluster in HSE06-D3(BJ), ωB97M-V, r²SCAN+rVV10, in a triple-zeta basis, in PySCF, 7 runs (2 to 17 atoms): 7 to 188 s each on 8 vCPUs (AMD EPYC, Intel Xeon).", "CCSD(T) of a molecule or a capped cluster in a triple-zeta basis, with MP2 in a quadruple-zeta one, in PySCF, 5 runs (14 to 17 atoms): 694 to 1,688 s each on 16 vCPUs (AMD EPYC, Intel Xeon).", "CCSD(T) of a molecule or a capped cluster in a triple-zeta basis, with MP2 in a quadruple-zeta one, in PySCF, 2 runs (2 to 3 atoms): 6 to 7 s each on 8 vCPUs (AMD EPYC, Intel Xeon)."]}